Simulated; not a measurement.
{"formula": "AmIF", "space_group": "P4/nmm", "property": "orbital make-up of the electronic states", "method": {"name": "r²SCAN+rVV10, with Löwdin's projections of the states", "program": "our DFT code", "known_error": "In our tests on 61 crystals, our DFT code and VASP agreed within 0.05 eV on a centre and 1 point on a share nine times in ten, but another choice of orbitals often changes a share by 10 to 60% of itself, and typically moves a centre by 0.1 eV, or by 0.3 for an early metal's d and 0.7 for a metal's p."}, "notes": ["Our DFT code projects the states on free atoms' orbitals, made orthogonal by Löwdin's method, and our own script averages over energy, so counts and shares are approximate.", "A shell's centre is the mean energy of the middle 80% of its filled states, over all its element's atoms, and its marks are the means around their 10% and 90% points. Its count includes its share of the bonds, so a formally empty shell has one too.", "What a shell has below the lowest energy that is counted, as in the 2s bands of N, O and F, is left out, so its count can be short.", "Energies are from the valence-band top, and states are counted down to −12 eV. A shell may have gaps between its marks, so its centre is a mean and needn't be a level. Weight in a distant band can pull a mark far out, and the centre too.", "In reality the 5f states of Am are much changed by spin–orbit coupling and by correlation, which are left out, so their figures are only a rough guide.", "The shares of the highest filled and the lowest empty state are means over any states that are degenerate with them. Those within 0.3 eV can differ, since a flatter band nearby can outweigh that state.", "The rest of the states lies in shells that aren't named, such as most elements' outer s, or in no orbital, as between the atoms. At the lowest empty state it is so large that the named shells are a poor description. Most metals' empty p shells aren't projected on, so their neighbours' counts and shares take in part of that weight.", "The d shell of Am is wide enough to take in part of the neighbours' states, so its weight in the filled states can be too high.", "These states are calculated without spin–orbit coupling, which would split I 5p.", "The remaining notes are on the crystal's structure and ground state.", "Nearly all the compounds of Am from which the hull is built are copies of like elements' compounds, so a missing competing phase is likelier than usual.", "In our tests against measurement, r²SCAN bound trivalent americium too weakly, by about 0.8 eV for each Am atom, and tetravalent by 0.4. So it can make americium divalent where it really isn't.", "r²SCAN puts the filled 5f levels of americium too high and the empty ones too low, so the real gap may be much wider than r²SCAN's, as it was by 1.5 to 2 eV in our tests of three dioxides.", "With spin–orbit coupling a gap in r²SCAN+rVV10 is usually too narrow, so it needn't be nearer the real one than the gap without.", "r²SCAN+rVV10 can choose the wrong magnetic order, or give one to a crystal that really has none."], "values": {"filled_shells": {"Am 6d": {"electrons_per_atom": 0.9, "centre_eV": -5.49, "lower_mark_eV": -7.9, "upper_mark_eV": -2.1}, "Am 5f": {"electrons_per_atom": 7.0, "centre_eV": -0.14, "lower_mark_eV": -0.2, "upper_mark_eV": 0.0}, "I 5p": {"electrons_per_atom": 5.2, "centre_eV": -4.15, "lower_mark_eV": -5.2, "upper_mark_eV": -3.4}, "F 2p": {"electrons_per_atom": 5.5, "centre_eV": -7.5, "lower_mark_eV": -8.0, "upper_mark_eV": -6.9}}, "shares_within_0.3_eV_of_the_valence_band_top_percent": {"Am 5f": 97, "Am 6d": 1, "I 5p": 1, "F 2p": 1}, "shares_within_0.3_eV_of_the_conduction_band_bottom_percent": {"Am 6d": 55, "Am 5f": 5, "F 2p": 2, "I 5p": 1, "the rest": 37}, "shares_of_the_highest_filled_state_percent": {"Am 5f": 96, "I 5p": 2, "Am 6d": 1, "F 2p": 1, "the rest": 1}, "shares_of_the_lowest_empty_state_percent": {"Am 6d": 44, "F 2p": 2, "Am 5f": 1, "I 5p": 1, "the rest": 52}}, "structure": {"origin_choice": 2, "cell": {"a": 4.211, "c": 8.593}, "sites": [["Am", "2c", 0.25, 0.25, 0.1639], ["I", "2c", 0.25, 0.25, 0.663], ["F", "2a", 0.75, 0.25, 0]], "relaxed_in": "r²SCAN+rVV10", "starting_structure": "a calculated one, made by putting other elements into a structure from the Materials Project or the Crystallography Open Database, with its cell estimated from like compounds, by learned potentials and a fit to DFT's volumes"}, "ground_state": {"method": "r²SCAN+rVV10", "program": "our DFT code", "energy_above_hull_meV_per_atom": 0, "magnetic_order": "antiferromagnetic"}, "run_times": {"this_property": ["Our DFT code, r²SCAN+rVV10 single point with density of states (12 atoms, 75 k-points, 700-point k-mesh for the density of states, spin-polarised): 58 s on 16 vCPUs (Intel Xeon)."]}}